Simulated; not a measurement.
{"formula": "K(HF)2(AsF6)", "space_group": "C2/m", "property": "band gap", "method": {"name": "HSE06, without phonons or spin–orbit coupling, but for the values that name the coupling", "program": "dft"}, "notes": ["Coordinates of k are in the reciprocal axes of the conventional cell."], "values": {"band_gap_eV": 8.3, "gap_type": "indirect", "valence_top_at": "zone-boundary point k = (1, 0, −0.5)", "conduction_bottom_at": "Γ", "least_direct_gap_eV": 8.35, "least_direct_gap_at": "Γ", "band_gap_with_spin_orbit_eV": 8.3}, "structure": {"cell": {"a": 8.452, "b": 5.325, "c": 7.423, "beta": 100.46}, "sites": [["K", "2a", 0, 0, 0], ["As", "2c", 0, 0, 0.5], ["H", "4i", 0.2975, 0, 0.7681], ["F", "4i", 0.2103, 0, 0.5473], ["F", "4i", 0.315, 0, 0.8978], ["F", "8j", 0.0012, 0.2278, 0.333]], "relaxed_in": "r²SCAN", "starting_structure": "a calculated one from the Alexandria database"}, "ground_state": {"method": "r²SCAN", "program": "dft", "energy_above_hull_meV_per_atom": 31, "band_gap_eV": 6.71, "magnetic_order": "none"}, "notes_on_the_results": {"notes": ["Spin–orbit coupling doesn't change the gap in r²SCAN on this structure, and so is taken not to change HSE06's.", "The remaining notes are on the crystal's structure and ground state.", "The crystal's relaxation began in space group P-1 with 12 atoms in the primitive cell, and ended within 0.03 Å of the higher symmetry of space group C2/m."], "on_the_method": {"known_error": "In our tests on 19 halides to which it gave over 6 eV, HSE06 was 2 eV narrower than the measured gap on average."}}, "run_times": {"this_property": ["HSE06 single point (12 atoms, 32 k-points): 10 s on 16 vCPUs (Intel Xeon).", "r²SCAN+SOC single point with band energies (12 atoms, 75 k-points, with a search for the band edges over many further k-points): 11 s on 16 vCPUs (Intel Xeon).", "Together these used 5.6 vCPU-minutes.", "Of these, the runs added for a study of the band edges with spin–orbit coupling (methods run: r²SCAN+SOC) used 2.9 vCPU-minutes.", "A calculation may also rest on runs that weren't added for it."]}}